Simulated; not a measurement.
{"property": "how strain changes a point defect's energies", "host": "zinc-blende CdTe", "formula": "CdTe", "defect": "an interstitial Te", "symbol": "Te_i", "method": "Plane-wave PAW DFT, in a supercell of 256 sites with one k-point away from Γ, Gaussian smearing of 0.01 eV and no symmetry, at 0 K and without vibrations, dispersion or spin–orbit coupling. Each charge starts from its own lowest site, structure and spin, which a search of many sites, rebonded shapes and random moves had found in r²SCAN and HSE06, without strain. Other low shapes or spins were tried again here, and any that came lower was taken. HSE06 relaxed the atoms to 0.005 eV/Å without strain, and to 0.01 at each strain of the series. DD-r²SCAN, r²SCAN and HSEsol each moved the atoms again, without strain. Each method has its own lattice and elastic constants, and its cutoff's middle is 390 eV in HSE06, 450 eV in DD-r²SCAN, 450 eV in r²SCAN and 570 eV in HSEsol. DD-r²SCAN is a dielectric-dependent global hybrid on r²SCAN, whose 13.3% of exact exchange is the inverse of r²SCAN's optical permittivity. Each relaxed cell was searched for lower electronic states, with an open shell's net spin held. A strained one starts from the unstrained structure and magnetic order, so another form may come lower under strain. Dipoles come from the stress less the perfect supercell's, averaged over the defect's own symmetry. Charged formation energies have Kumagai and Oba's correction, with r²SCAN's static permittivity and its slope in the strain. Their dipoles take the band edge's own slope, in place of the program's estimated offset.", "known_error": "Against measurements, and as a share of their mean size, HSE06 missed the volumes of 12 dopants in Si, Ge, GaAs and diamond by 20% on average, the pressure shifts of 16 levels in Si, Ge, GaAs and InP by 19%, and the traceless dipoles of 6 defects in Si and diamond by 26%, with every clear sign right. Most of those levels' shifts are largely the band's own. No other host was checked, and so no oxide or nitride.", "definitions": "Strain and stress are positive in tension. The conventional cell's a lies along x and its b in the plane of x and y, and tensors are listed as xx, yy, zz, yz, xz and xy. The elastic dipole is minus the formation energy's slope in the strain, with the atoms' chemical potentials fixed. The relaxation volume is that energy's slope in the pressure, where 1 Å³ is 6.24 meV/GPa. It's the crystal's change of volume at a fixed number of sites. An atom's listed neighbours are only its nearest, and may leave out bonds that are over about a tenth longer. A charged defect's values depend on where its electrons go, and have the Fermi level tied to the valence band's top unless they name the conduction band. Where a strain splits either edge, dipoles and slopes take its mean, while the series takes the highest valence state and the lowest conduction one. Under biaxial strain the crystal is a film on the named plane with a free face, and under uniaxial stress a bar along the named direction with free sides, both by linear elasticity. Slopes are for the printed orientation under each equivalent plane or direction. The series takes at each sign the one that lowers the energy most, as if the defect could turn. Each charge is oriented and turned by itself, so the difference of two charges' printed slopes needn't be a level's.", "notes": ["By the search it can also take the charge +2, at which it wasn't strained.", "r²SCAN has no value for the charge +1, since an atom moved 0.43 Å from HSE06's structure.", "At a biaxial strain of +2% in HSE06, the charge +1 may have changed its form, as an atom moved 0.41 Å.", "At a uniaxial strain of +1% in HSE06, the charge +1 may have changed its form, as an atom moved 0.35 Å."], "host_crystal": {"space_group": "F-43m", "a_b_c_Å": {"HSE06": [6.564, 6.564, 6.564], "DD-r²SCAN": [6.542, 6.542, 6.542], "r²SCAN": [6.557, 6.557, 6.557], "HSEsol": [6.477, 6.477, 6.477]}, "volume_per_atom_Å3": {"HSE06": 35.35, "DD-r²SCAN": 34.99, "r²SCAN": 35.25, "HSEsol": 33.97}, "bulk_modulus_GPa": {"HSE06": 40, "DD-r²SCAN": 42, "r²SCAN": 40, "HSEsol": 44}, "elastic_constants_in_HSE06_GPa": {"C11": 52, "C12": 33, "C44": 20}, "band_gap_eV": {"HSE06": 1.5, "DD-r²SCAN": 1.83, "r²SCAN": 1.17, "HSEsol": 1.5}, "gap_under_pressure_meV_per_GPa": {"HSE06": 86.0, "DD-r²SCAN": 83.7, "r²SCAN": 79.7, "HSEsol": 76.5}, "dipole_to_add_per_unit_charge_for_the_conduction_band_in_HSE06_eV": [3.4, 3.4, 3.4, 0.0, 0.0, 0.0]}, "states": [{"charge": 1, "net_spin_μB": 1, "structure_in_HSE06": {"point_group_within_0.04_Å": "m", "in_words": "One Te lies between the sites, with 1 Te at 2.69 Å, 1 Cd at 2.85 Å and 2 Cd at 3.21 to 3.22 Å. One Te lies between the sites, with 1 Te at 2.69 Å and 1 Cd at 2.83 Å. A site of Te, which in the perfect crystal has 4 neighbours at a mean 2.84 Å, is empty, with 4 Cd at 3.26 to 3.38 Å from its middle. The host's other largest moves are Cd by 0.55 Å, Cd by 0.45 Å, Cd by 0.42 Å and Cd by 0.42 Å. The largest moments, in μB, are 0.41 on Te and 0.33 on Te.", "nearest_atoms_Å": ["Te 0.93 0.20 -0.94", "Te -0.96 0.14 0.97", "Cd -1.88 -2.37 1.88", "Cd 1.91 -2.29 -1.91", "Cd -1.80 1.59 -1.92", "Cd 1.91 1.59 1.80"]}, "Bader_charges_and_volumes_in_HSE06": "Te -0.25 e and 40.5 Å³; Te -0.19 e and 40.1 Å³; the perfect host's Cd +0.63 e and 24.9 Å³; the perfect host's Te -0.63 e and 45.7 Å³", "elastic_dipole_eV": {"HSE06": [10.0, 11.1, 10.0, -0.5, -1.7, 0.5], "DD-r²SCAN": [10.6, 11.8, 10.6, -0.7, -2.1, 0.7], "HSEsol": [10.4, 11.6, 10.4, 0.0, -1.7, 0.0]}, "relaxation_volume_Å3": {"HSE06": 42.1, "DD-r²SCAN": 42.2, "HSEsol": 39.2}, "relaxation_volume_with_the_Fermi_level_at_the_conduction_band_Å3": {"HSE06": 55.9, "DD-r²SCAN": 55.6, "HSEsol": 51.4}, "slopes_of_the_formation_energy": {"meV_per_%_of_biaxial_strain": {"(0 0 1), (1 0 0)": {"HSE06": -81, "DD-r²SCAN": -82, "HSEsol": -81}, "(0 1 0)": {"HSE06": -56, "DD-r²SCAN": -55, "HSEsol": -53}}, "meV_per_%_of_strain_under_uniaxial_stress": {"[1 1 0], [1 0 -1], [0 1 -1]": {"HSE06": -45, "DD-r²SCAN": -48, "HSEsol": -41}, "[1 -1 0], [0 1 1]": {"HSE06": -36, "DD-r²SCAN": -33, "HSEsol": -40}, "[1 0 1]": {"HSE06": -11, "DD-r²SCAN": -7, "HSEsol": -8}}}}, {"charge": 0, "net_spin_μB": 0, "structure_in_HSE06": {"point_group_within_0.04_Å": "2", "in_words": "One Te lies between the sites, with 1 Te at 2.73 Å and 2 Cd at 2.78 to 2.86 Å. A second has the same distances. A site of Te, which in the perfect crystal has 4 neighbours at a mean 2.84 Å, is empty, with 4 Cd at 3.20 to 3.27 Å from its middle. The host's other largest moves are Cd by 0.44 Å, Cd by 0.44 Å, Cd by 0.42 Å and Cd by 0.42 Å.", "nearest_atoms_Å": ["Te 0.17 -1.17 0.70", "Te 0.17 1.17 -0.70", "Cd -2.27 1.92 -1.80", "Cd -2.27 -1.92 1.80", "Cd 1.48 2.02 1.70", "Cd 1.48 -2.02 -1.70"]}, "Bader_charges_and_volumes_in_HSE06": "Te -0.38 e and 40.6 Å³; Te -0.38 e and 40.7 Å³", "elastic_dipole_eV": {"HSE06": [9.8, 10.9, 7.3, -0.7, 0.0, 0.0], "DD-r²SCAN": [10.4, 11.4, 7.8, -0.9, 0.0, 0.0], "r²SCAN": [10.2, 10.9, 7.5, -0.9, 0.0, 0.0], "HSEsol": [10.3, 11.1, 7.5, -0.7, 0.0, 0.0]}, "relaxation_volume_Å3": {"HSE06": 37.8, "DD-r²SCAN": 37.8, "r²SCAN": 37.8, "HSEsol": 34.9}, "slopes_of_the_formation_energy": {"meV_per_%_of_biaxial_strain": {"(0 0 1)": {"HSE06": -112, "DD-r²SCAN": -113, "r²SCAN": -109, "HSEsol": -113}, "(0 1 0)": {"HSE06": -30, "DD-r²SCAN": -30, "r²SCAN": -31, "HSEsol": -30}, "(1 0 0)": {"HSE06": -54, "DD-r²SCAN": -53, "r²SCAN": -47, "HSEsol": -49}}, "meV_per_%_of_strain_under_uniaxial_stress": {"[1 1 0], [1 -1 0]": {"HSE06": -56, "DD-r²SCAN": -56, "r²SCAN": -55, "HSEsol": -55}, "[1 0 -1], [1 0 1]": {"HSE06": -15, "DD-r²SCAN": -15, "r²SCAN": -16, "HSEsol": -15}, "[0 1 1]": {"HSE06": -20, "DD-r²SCAN": -17, "r²SCAN": -15, "HSEsol": -16}, "[0 1 -1]": {"HSE06": -34, "DD-r²SCAN": -35, "r²SCAN": -32, "HSEsol": -31}}}}], "levels": [{"transition": "(+1/0)", "above_the_valence_band_eV": {"HSE06": 0.32, "DD-r²SCAN": 0.41, "HSEsol": 0.25}, "growth_of_its_distance_from_the_valence_band_meV_per_GPa": {"HSE06": -27, "DD-r²SCAN": -28, "HSEsol": -27}, "growth_of_its_distance_from_the_conduction_band_meV_per_GPa": {"HSE06": 113, "DD-r²SCAN": 111, "HSEsol": 103}}], "agreement_of_the_methods": "Each of the defect's volumes and slopes has 3 to 4 methods. Of the 17 that aren't close to zero, they agree on every sign, and their range is a median 8% of the largest size. They agree on the order of the charges' volumes.", "series_in_HSE06": {"hydrostatic_pressure": {"volume_change_%": [-1.5, 0.0, 1.5], "pressure_GPa": [0.61, 0.0, -0.57], "band_gap_eV": [1.552, 1.501, 1.45], "charge_+1": {"change_in_formation_energy_meV": [158, 0, -153], "the_same_at_the_conduction_band_meV": [210, 0, -204], "mean_distance_from_Te_to_its_1_nearest_Te_Å": [2.691, 2.69, 2.689]}, "charge_0": {"change_in_formation_energy_meV": [142, 0, -138], "mean_distance_from_Te_to_its_1_nearest_Te_Å": [2.728, 2.729, 2.73]}, "(+1/0)_above_the_valence_band_eV": [0.307, 0.323, 0.338]}, "biaxial_strain_on_(0 0 1)_unless_another_is_named": {"strain_%": [-2.0, -1.0, 0.0, 1.0, 2.0], "stress_GPa": [-0.88, -0.43, 0.0, 0.41, 0.79], "volume_change_per_unit_strain": 0.7, "band_gap_eV": [1.487, 1.497, 1.501, 1.427, 1.356], "rise_of_the_valence_top_beyond_its_mean_slope_meV": [56, 27, 0, 48, 92], "what_spin–orbit_coupling_would_add_to_that_rise_meV": [2, 1, 0, -23, -43], "charge_+1": {"plane": ["(0 1 0)", "(0 1 0)", null, "(0 0 1)", "(0 0 1)"], "change_in_formation_energy_meV": [168, 83, 0, -49, -122], "the_same_at_the_conduction_band_meV": [154, 79, 0, -122, -266], "mean_distance_from_Te_to_its_1_nearest_Te_Å": [2.694, 2.692, 2.69, 2.676, 2.67]}, "charge_0": {"plane": ["(0 1 0)", "(0 1 0)", null, "(0 0 1)", "(0 0 1)"], "change_in_formation_energy_meV": [46, 26, 0, -113, -226], "mean_distance_from_Te_to_its_1_nearest_Te_Å": [2.711, 2.719, 2.729, 2.73, 2.732]}, "(+1/0)_above_the_valence_band_eV": [0.202, 0.267, 0.323, 0.259, 0.219]}, "uniaxial_stress_along_[1 1 0]_unless_another_is_named": {"strain_%": [-1.0, 0.0, 1.0], "stress_GPa": [-0.42, 0.0, 0.41], "volume_change_per_unit_strain": 0.35, "band_gap_eV": [1.472, 1.501, 1.464], "rise_of_the_valence_top_beyond_its_mean_slope_meV": [40, 0, 24], "what_spin–orbit_coupling_would_add_to_that_rise_meV": [-18, 0, -5], "charge_+1": {"direction": ["[1 0 1]", null, "[1 1 0]"], "change_in_formation_energy_meV": [49, 0, -39], "the_same_at_the_conduction_band_meV": [21, 0, -75], "mean_distance_from_Te_to_its_1_nearest_Te_Å": [2.691, 2.69, 2.697]}, "charge_0": {"direction": ["[1 0 -1]", null, "[1 1 0]"], "change_in_formation_energy_meV": [13, 0, -56], "mean_distance_from_Te_to_its_1_nearest_Te_Å": [2.724, 2.729, 2.73]}, "(+1/0)_above_the_valence_band_eV": [0.286, 0.323, 0.305]}}, "run_times": ["r²SCAN relaxation and search for lower states of the perfect supercell, in the DFT code (256 atoms): 874 s on 32 vCPUs (Intel Xeon).", "r²SCAN relaxation, in the DFT code, 4 runs (257 atoms): 386 to 3,108 s each on 32 vCPUs (AMD EPYC 9755).", "HSE06 relaxation and search for lower states of the perfect supercell, in the DFT code (256 atoms): 171 s on one H100.", "HSE06 relaxation and search for lower states, in the DFT code, 2 runs (257 atoms): 175 to 257 s each on one H100.", "HSE06 relaxations and searches for lower states under strain of the perfect supercell, in the DFT code, 6 runs (256 atoms): 313 to 651 s each on one H100.", "HSE06 relaxations and searches for lower states under strain, in the DFT code, 2 runs (257 atoms): 1,357 to 1,644 s each on one H100.", "DD-r²SCAN relaxation and search for lower states of the perfect supercell, in the DFT code (256 atoms): 246 s on one H100.", "DD-r²SCAN relaxation and search for lower states, in the DFT code, 2 runs (257 atoms): 276 to 399 s each on one H100.", "r²SCAN relaxation and search for lower states, in the DFT code, 2 runs (257 atoms): 875 to 3,280 s each on 32 vCPUs (AMD EPYC 9755).", "HSEsol relaxation and search for lower states of the perfect supercell, in the DFT code (256 atoms): 327 s on one H100.", "HSEsol relaxation and search for lower states, in the DFT code, 2 runs (257 atoms): 380 to 608 s each on one H100."]}